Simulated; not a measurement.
{"formula": "MoS2", "space_group": "P6_3/mmc", "property": "a dopant's or impurity's charge states, levels and formation energy", "of": {"defect": "interstitial Si"}, "series": ["Guests between the atoms in MoS2 (P6_3/mmc)", "Si between the atoms in different crystals"], "results": {"r²SCAN+rVV10": {"method": {"name": "r²SCAN+rVV10 supercell at one k-point, searched from several starting structures in PBEsol, with more supplied afterwards, corrected for its size, and set against HSE06's band edges, with the energies of the states that are stable or nearly so from a larger supercell of 114 atoms at four k-points", "program": "VASP 6.6.1 for the supercells and the alignment of the band edges, and our DFT code for the host's permittivities, gap in HSE06 and competing phases, with our own scripts for the search, the relaxations and the size correction", "known_error": "As it's run here, against 10 measured levels of interstitials (all in Si or Ge), this method was 0.08 eV off on average, or 7% of the gap (18% at worst), where guessing mid-gap is 27% off. Any that it didn't find in the gap (2) count as at its edge. That passed our mark. The tests of the method as it's run here weren't blind: the calculation, and our rules for which values count, were refined after results on those cases had been seen, though nothing was fitted to them. Formation energies were checked only for 8 interstitial 3d metals in Si, and were 0.43 eV (16%) from measured ones on average, and mostly too low.", "formation_energies": "They are VASP's, all lowered by 0.06 eV, which is our DFT code's difference from it on single points at a charge of +2, each with its own elements. That is because VASP's PAW files here are lighter."}, "values": {"host_band_gap_in_HSE06_eV": 1.48, "stable_charges": [2, 1, 0, -2], "transition_levels": [{"charges": "+2/+1", "above_valence_band_eV": 0.77, "below_conduction_band_eV": 0.71}, {"charges": "+1/0", "above_valence_band_eV": null, "below_conduction_band_eV": null}, {"charges": "0/-2", "above_valence_band_eV": null, "below_conduction_band_eV": null}], "formation_energy_with_fermi_level_at_valence_band_top_eV": {"+2": 1.95, "+1": 2.72, "0": null, "-2": 6.28}, "formation_energy_with_fermi_level_in_mid_gap_eV": 3.43, "growth_for_these_energies": {"favours_the_defect": "most", "chemical_potentials_from_elements_at_0_K_eV": {"Si": -0.26}, "in_equilibrium_with": ["solid MoSi₂ from the Materials Project", "solid SiS₂ from the Materials Project"]}, "unpaired_electrons": {"+2": 0, "+1": 1, "0": null, "-2": 0}, "capture_of_a_carrier": {"check_of_the_relaxation_energy": {"method": "r²SCAN+rVV10 in VASP, on its own structures, corrected for each cell's size", "in_the_first_supercell_at_one_k_point_eV": 0.03, "in_114_atoms_with_four_k_points_eV": 0.03}, "charge_before": 1, "captures": "hole", "zero_phonon_line_eV": 0.77, "relaxation_energy_eV": 0.03, "mean_phonon_energy_meV": null, "huang_rhys_factor": null, "classical_barrier_to_nonradiative_capture_eV": null, "emission_width_at_300_K_eV": 0.1}}, "bader_charges": {"method": "Bader's partition of r²SCAN+rVV10's density in our DFT code, on VASP's structures and spins, in units of e. They are usually much smaller than formal charges.", "by_the_cell's_charge": {"+2": {"guest": 1.53, "nearest_neighbours": [{"element": "S", "count": 6, "mean_charge": -0.8, "in_the_perfect_crystal": -0.66}]}, "+1": {"guest": 1.46, "nearest_neighbours": [{"element": "S", "count": 6, "mean_charge": -0.8, "in_the_perfect_crystal": -0.66}]}, "0": {"guest": 1.45, "nearest_neighbours": [{"element": "S", "count": 6, "mean_charge": -0.81, "in_the_perfect_crystal": -0.66}]}, "−2": {"guest": 1.25, "nearest_neighbours": [{"element": "S", "count": 1, "mean_charge": -1.16, "in_the_perfect_crystal": -0.66}]}}}, "second_code": {"method": "Our DFT code repeated the stable states in r²SCAN+rVV10 as single points on VASP's structures and spins, with its own PAW files and its own energies of the elements. It then searched each for a lower electronic state, with the spin free and the atoms held. The structures, the band edges, any change in a larger supercell and any hydrogen-like estimate are taken from the first calculation, so those aren't checked.", "levels_above_valence_band": {"(+2/+1)": {"VASP_eV": 0.77, "dft_eV": 0.77, "difference_as_percent_of_the_gap": 0.4}}, "formation_energy_from_the_elements_in_mid_gap": {"VASP_eV": 3.23, "dft_eV": 3.17, "difference_as_percent": -1.8}, "search_by_charge": {"+2": "It found no state more than 0.05 eV lower.", "+1": "It found no state more than 0.05 eV lower.", "0": "It found no state more than 0.05 eV lower.", "−2": "It found no state more than 0.05 eV lower."}}, "g0w0": {"method": "Our DFT code ran G₀W₀ from r²SCAN, without spin–orbit coupling, on the host's own cell, with a k-mesh of 5×5×2, and on the defect's closed shells, with the supercell's 54 sites and one k-point. A closed shell's quasiparticle gives the level with the atoms held, and our own code corrects that for the cell's size, taking its charge as a point. It also adds the change that treating the layers as dielectric slabs makes to r²SCAN+rVV10's level in that cell. VASP's energy of the relaxation that follows is added where an electron leaves, and subtracted where one arrives. A level that takes several electrons at once is the mean of its steps. These levels weren't converged in the cell's size or checked against measurements, and a d or f level can depend strongly on the functional from which G₀W₀ starts.", "host's_gap_eV": 1.41, "levels": {"(+2/+1)": {"r²SCAN+rVV10's_level_as_percent_of_HSE06's_gap": 52, "G₀W₀'s_level_above_its_valence_band_eV": 0.61, "as_percent_of_its_gap": 43, "steps": [{"from_charge": 2, "to_charge": 1, "G₀W₀'s_level_with_the_atoms_held_eV": 0.66, "r²SCAN+rVV10's_relaxation_energy_eV": 0.05, "change_in_a_larger_supercell_eV": -0.01}]}}}}, "HSE06": {"method": {"name": "HSE06 supercell at one k-point, with the atoms relaxed from where r²SCAN+rVV10 left them after a search in PBEsol, and from the structures that were supplied afterwards, and corrected for its size, with r²SCAN+rVV10's changes of energy in a larger supercell of 114 atoms at four k-points", "program": "Our DFT code, after the semilocal runs in VASP 6.6.1, with our own scripts for the search, the relaxations and the size correction", "known_error": "As it's run here, against 9 measured levels of interstitials (all in Si or Ge), this method was 0.13 eV off on average, or 12% of the gap (28% at worst), where guessing mid-gap is 26% off. Any that it didn't find in the gap (2) count as at its edge. That missed our pass mark, since it lacked over a fifth of the levels. It gave no value for 1 more. The tests of the method as it's run here weren't blind: the calculation, and our rules for which values count, were refined after results on those cases had been seen, though nothing was fitted to them."}, "values": {"host_band_gap_eV": 1.35, "stable_charges": [2, 1, -2], "further_charges_may_be_stable": true, "transition_levels": [{"charges": "+2/+1", "above_valence_band_eV": 0.75, "below_conduction_band_eV": 0.6}, {"charges": "+1/-2", "above_valence_band_eV": 1.01, "below_conduction_band_eV": 0.34}]}}, "DD-RSH-CAM": {"method": {"name": "DD-RSH-CAM supercell at one k-point, with the atoms relaxed from where r²SCAN+rVV10 left them after a search in PBEsol, and from the structures that were supplied afterwards, and corrected for its size, with r²SCAN+rVV10's changes of energy in a larger supercell of 114 atoms at four k-points", "program": "Our DFT code, after the semilocal runs in VASP 6.6.1, with our own scripts for the search, the relaxations and the size correction", "known_error": "As it's run here, against 9 measured levels of interstitials (all in Si or Ge), this method was 0.23 eV off on average, or 20% of the gap (54% at worst), and mostly too high, where guessing mid-gap is 26% off. Any that it didn't find in the gap (2) count as at its edge. That missed our pass mark, since it lacked over a fifth of the levels. It gave no value for 1 more. The tests of the method as it's run here weren't blind: the calculation, and our rules for which values count, were refined after results on those cases had been seen, though nothing was fitted to them."}, "values": {"host_band_gap_eV": 1.38, "stable_charges": [2, 1, -2], "further_charges_may_be_stable": true, "transition_levels": [{"charges": "+2/+1", "above_valence_band_eV": 0.74, "below_conduction_band_eV": 0.64}, {"charges": "+1/-2", "above_valence_band_eV": 1.02, "below_conduction_band_eV": 0.36}]}}}, "formation_energy_from_the_elements_in_mid_gap": {"about": "The guest comes from its element at 0 K, and any atom that it replaces returns to its own, so no compound limits their chemical potentials. The Fermi level is in the middle of HSE06's gap, and each method has its own lowest charge there. The elements have r²SCAN's structures and magnetic orders in each method, but for weak moments and moves worth under 0.05 eV, and any change that r²SCAN found in a larger supercell is added in each, unless the notes on HSE06 say otherwise. Unless it's noted otherwise, the r²SCAN and rev-vdW-DF2 values are VASP's, shifted by our DFT code's difference from it on single points in r²SCAN. The HSE06 value comes from the same code and supercells as its levels, with no dispersion forces. The rev-vdW-DF2 value comes from single points in VASP on r²SCAN's structures and spins, at each charge within 0.5 eV of the lowest in r²SCAN. HSE06's and rev-vdW-DF2's formation energies haven't been checked against measurements.", "r²SCAN+rVV10": {"program": "VASP, shifted towards our DFT code", "charge": 2, "energy_eV": 3.17}, "HSE06": {"program": "our DFT code", "charge": 2, "energy_eV": 3.38, "by_charge_with_fermi_level_at_valence_band_top_eV": {"+2": 2.04, "+1": 2.78, "−2": 5.8}}, "rev-vdW-DF2": {"program": "VASP, shifted towards our DFT code", "charge": 2, "energy_eV": 2.99}, "agreement": {"on_the_sign": "they agree", "spread_eV": 0.39, "spread_as_percent_of_the_mean_size": 12}}, "explaining_quantities": {"about": "These are for the first supercell, and the charges that came out stable, except those whose energy is only an estimate. Each functional relaxes from the last one's structure, and stops once it's predicted to gain under 8 meV more (16 in r²SCAN, after its first step), so distances may be a few hundredths of an Å off its own minimum, or still the last one's. One k-point can split bonds that should be equal, by as much as 6% for a soft centre in a narrow gap, and so a splitting of that size doesn't show a real distortion. A guest's move off its site may be false too. Orbitals are Kohn–Sham ones at the supercell's one k-point, which misses the band edges, and count from that functional's own valence-band top with no correction for the cell's charge, so they aren't transition levels. The nearest atoms needn't all be bonded.", "host_band_edges_on_r²SCAN+rVV10's_structure_with_the_mean_potentials_aligned": {"r²SCAN+rVV10": {"valence_band_top_eV": 0.0, "conduction_band_bottom_eV": 1.02}, "HSE06": {"valence_band_top_eV": -0.29, "conduction_band_bottom_eV": 1.19}}, "host_static_permittivity_in_r²SCAN_principal_values": [5.8, 14.8, 14.8], "r²SCAN+rVV10": {"moments_and_shares": "within VASP's atomic spheres", "by_charge": {"+2": {"no_atom_moved_in_this_functional": true, "nearest_atoms_Å": {"S": [2.39, 2.39, 2.42, 2.42, 2.42, 2.43]}, "largest_move_of_a_host_atom_Å": 0.03, "the_cell's_moment_μB": 0, "highest_filled_orbital": {"eV": -0.33, "percent_on_the_guest": 4}, "lowest_empty_orbital": {"eV": 0.9, "percent_on_the_guest": 10}}, "+1": {"no_atom_moved_in_this_functional": true, "nearest_atoms_Å": {"S": [2.39, 2.4, 2.4, 2.41, 2.42, 2.43]}, "largest_move_of_a_host_atom_Å": 0.06, "the_cell's_moment_μB": 1, "moment_on_the_guest_μB": 0.08, "highest_filled_orbital": {"eV": 0.75, "percent_on_the_guest": 9}, "lowest_empty_orbital": {"eV": 1.0, "percent_on_the_guest": 8}}, "0": {"is_settled": false, "no_atom_moved_in_this_functional": true, "nearest_atoms_Å": {"S": [2.37, 2.38, 2.39, 2.39, 2.41, 2.43]}, "largest_move_of_a_host_atom_Å": 0.09, "the_cell's_moment_μB": 0, "highest_filled_orbital": {"eV": 0.84, "percent_on_the_guest": 8}, "lowest_empty_orbital": {"eV": 1.03, "percent_on_the_guest": 6}}, "-2": {"nearest_atoms_Å": {"S": [1.94], "Mo": [2.38, 2.38, 2.39]}, "largest_move_of_a_host_atom_Å": 1.35, "the_cell's_moment_μB": 0, "highest_filled_orbital": {"eV": 0.2, "percent_on_the_guest": 2}, "lowest_empty_orbital": {"eV": 1.27, "percent_on_the_guest": 0}}}}, "HSE06": {"moments_and_shares": "Hirshfeld's and Voronoi's, in our DFT code", "by_charge": {"+2": {"no_atom_moved_in_this_functional": true, "nearest_atoms_Å": {"S": [2.4, 2.41, 2.43, 2.43, 2.44, 2.44]}, "largest_move_of_a_host_atom_Å": 0.03, "the_cell's_moment_μB": 0, "highest_filled_orbital": {"eV": -0.34, "percent_on_the_guest": 6}, "lowest_empty_orbital": {"eV": 1.31, "percent_on_the_guest": 13}}, "+1": {"no_atom_moved_in_this_functional": true, "nearest_atoms_Å": {"S": [2.4, 2.41, 2.41, 2.42, 2.43, 2.44]}, "largest_move_of_a_host_atom_Å": 0.06, "the_cell's_moment_μB": 1, "highest_filled_orbital": {"eV": 0.85, "percent_on_the_guest": 13}, "lowest_empty_orbital": {"eV": 1.4, "percent_on_the_guest": 11}}, "-2": {"nearest_atoms_Å": {"S": [1.93], "Mo": [2.38, 2.39, 2.39]}, "largest_move_of_a_host_atom_Å": 1.35, "the_cell's_moment_μB": 0, "highest_filled_orbital": {"eV": 0.14, "percent_on_the_guest": 6}, "lowest_empty_orbital": {"eV": 1.61, "percent_on_the_guest": 0}}}}, "DD-RSH-CAM": {"moments_and_shares": "Hirshfeld's and Voronoi's, in our DFT code", "by_charge": {"+2": {"no_atom_moved_in_this_functional": true, "nearest_atoms_Å": {"S": [2.4, 2.41, 2.43, 2.43, 2.44, 2.44]}, "largest_move_of_a_host_atom_Å": 0.03, "the_cell's_moment_μB": 0, "highest_filled_orbital": {"eV": -0.35, "percent_on_the_guest": 4}, "lowest_empty_orbital": {"eV": 1.34, "percent_on_the_guest": 13}}, "+1": {"no_atom_moved_in_this_functional": true, "nearest_atoms_Å": {"S": [2.4, 2.41, 2.41, 2.42, 2.43, 2.44]}, "largest_move_of_a_host_atom_Å": 0.06, "the_cell's_moment_μB": 1, "moment_on_the_guest_μB": 0.11, "highest_filled_orbital": {"eV": 0.81, "percent_on_the_guest": 13}, "lowest_empty_orbital": {"eV": 1.42, "percent_on_the_guest": 11}}, "-2": {"nearest_atoms_Å": {"S": [1.94], "Mo": [2.39, 2.39, 2.4]}, "largest_move_of_a_host_atom_Å": 1.35, "the_cell's_moment_μB": 0, "highest_filled_orbital": {"eV": 0.14, "percent_on_the_guest": 6}, "lowest_empty_orbital": {"eV": 1.63, "percent_on_the_guest": 0}}}}}, "structure": {"host": {"relaxed_in": "r²SCAN+rVV10", "relaxed_by": "our DFT code", "cell": {"a": 3.173, "c": 12.436}, "sites": [["Mo", "2c", "1/3", "2/3", 0.25], ["S", "4f", "1/3", "2/3", 0.6249]], "starting_structure": "a measured one from the Crystallography Open Database"}, "defect_in_r²SCAN+rVV10": {"supercell_vectors_Å": [[9.52, 0.0, 0.0], [4.76, 8.244, 0.0], [0.0, 0.0, 12.436]], "the_16_nearest_atoms_from_the_guest_by_charge_Å": {"+2": [["S", 0.01, -1.82, 1.54], ["S", -1.57, 0.93, 1.55], ["S", -1.58, -0.91, -1.59], ["S", 1.6, 0.93, 1.55], ["S", 0.01, 1.84, -1.58], ["S", 1.6, -0.91, -1.58], ["Mo", -1.58, -0.91, 3.11], ["Mo", 1.61, -0.91, 3.11], ["Mo", 0.01, 1.86, 3.11], ["Mo", -1.58, 0.93, -3.14], ["Mo", 0.02, -1.83, -3.14], ["Mo", 1.61, 0.93, -3.14], ["S", -3.17, -1.82, 1.56], ["S", 3.2, -1.82, 1.56], ["S", -3.17, 1.84, -1.59], ["S", 0.01, -3.67, -1.59]], "+1": [["S", 0.0, -1.8, 1.57], ["S", -1.57, 0.91, 1.57], ["S", 0.01, 1.81, -1.58], ["S", 1.58, -0.9, -1.58], ["S", -1.58, -0.91, -1.59], ["S", 1.59, 0.92, 1.59], ["Mo", 1.59, -0.92, 3.14], ["Mo", -1.59, 0.92, -3.15], ["Mo", 0.0, 1.84, 3.14], ["Mo", -1.59, -0.92, 3.15], ["Mo", 0.01, -1.84, -3.15], ["Mo", 1.6, 0.92, -3.15], ["S", -3.18, -1.83, 1.6], ["S", -3.18, 1.84, -1.6], ["S", 3.19, -1.83, 1.59], ["S", 0.01, -3.68, -1.6]], "0, not settled": [["S", 0.0, -1.77, 1.57], ["S", -1.54, 0.9, 1.57], ["S", 0.01, 1.79, -1.58], ["S", 1.56, -0.89, -1.58], ["S", -1.56, -0.9, -1.6], ["S", 1.58, 0.92, 1.6], ["Mo", 1.59, -0.91, 3.15], ["Mo", -1.59, -0.91, 3.16], ["Mo", -1.58, 0.92, -3.16], ["Mo", 0.01, -1.83, -3.16], ["Mo", 0.0, 1.84, 3.16], ["Mo", 1.6, 0.93, -3.16], ["S", -3.18, -1.83, 1.61], ["S", 3.19, -1.83, 1.61], ["S", -3.18, 1.84, -1.61], ["S", 0.01, -3.67, -1.61]], "-2": [["S", 0.01, 0.0, -1.94], ["Mo", -1.66, -0.96, 1.4], ["Mo", 1.66, -0.96, 1.41], ["Mo", -0.01, 1.93, 1.41], ["S", 0.0, 0.0, 2.88], ["S", 3.12, -0.03, -0.26], ["S", 1.54, 2.72, -0.26], ["S", 1.58, -2.71, -0.25], ["S", -1.56, 2.72, -0.25], ["S", -1.59, -2.71, -0.26], ["S", -3.14, -0.03, -0.26], ["Mo", 3.18, 1.83, 1.26], ["Mo", -0.01, -3.67, 1.27], ["Mo", -3.18, 1.83, 1.26], ["S", -0.01, 1.86, -3.79], ["S", 1.62, -0.95, -3.8]]}}}, "notes": {"on all the methods": ["Charges from +4 to −2 were calculated, in a supercell of 54 atoms whose images lie 9.5 Å apart. There, at one mean-value k-point, away from Γ, VASP relaxed 108 defect structures with PBEsol, and then, with r²SCAN+rVV10, the best at each charge that the defect held. A relaxation stops, often at its first step in the second functional, once it is predicted to gain under 4 meV more in the first or 8 meV in the second (16 after its first step), and that gain is counted. One that runs out of steps may have up to 50 meV left. The size correction (after Kumagai and Oba) uses a static permittivity of 5.8 to 14.8 by axis. That correction takes the crystal as uniform, and served for the search's comparisons of sites, structures and spins in PBEsol and r²SCAN+rVV10, and for relaxation energies. For the formation energies and levels it was then replaced, in each functional and supercell, by a like correction for a Gaussian charge in a stack of dielectric slabs, one for each layer, with 0.7 Å of vacuum between them and the same overall permittivities. That includes a dipole across the nearest gap between layers, whose size was matched to the far atoms' potentials. None of the tests against measurements used the slabs. Of the structures in PBEsol, 60 began from random places, at charges of +2, +1, 0, −1 and −2, and four of these came to no usable end. Where PBEsol left other forms near the best there, the lowest few were relaxed in r²SCAN+rVV10 too. Last, seven in PBEsol began from the best structure of a nearby charge. That stage found no clearly lower state that is counted. After all that, one more structure was supplied, since other runs of ours suggested a lower state or a further stable charge. At −1 there was one that this study's own search had found and passed over, and that the slabs' correction favours more than the uniform one does. That one was relaxed in r²SCAN+rVV10 in the first supercell and, if it was sound there, in the larger one, which decides. At −1 it gave no clearly lower state that is counted in r²SCAN+rVV10.", "But for what was supplied, only its likeliest places and some random ones were calculated, so a lower one may have been missed.", "A guest that takes a host atom's site, and leaves that atom between the others, can count as this defect too, but the search often misses such forms. The values aren't compared with those of the two as separate defects, which may cost less.", "Only the nearest neighbours are listed, so longer bonds may be left out.", "Every value leaves out spin–orbit coupling, which in r²SCAN+rVV10 hardly changes the host's gap.", "The host was relaxed with its symmetry kept. On a coarser k-mesh that both codes took, VASP's gap with the supercell's PAW files differs from our DFT code's in HSE06 by +0.013 eV (+0.9%), and in DD-RSH-CAM by +0.011 eV (+0.7%).", "DD-RSH-CAM's share of exact exchange comes from the electronic permittivity in r²SCAN, and wasn't made self-consistent. Fitted to the screening in the random-phase approximation on r²SCAN's bands, its inverse range is 1.39 Å⁻¹.", "The search can still miss a lower structure. In 91 settled defects of a random sample, twelve further random starting structures at each charge that they held lowered the least energy at some Fermi level by over 0.1 eV in 11, in r²SCAN's first supercell. The median of those falls was 0.4 eV (17% of the gap), and the largest 1.9 eV. Counting unstable charges too, 27 of 424 states fell by over 0.1 eV. This record's values include no such further random structures.", "To scale any error here, 0.1 eV is 6.8% of this crystal's gap in HSE06. The tests and other runs of ours that the methods' notes cite mostly used earlier builds of the programs."], "on r²SCAN+rVV10": ["Aligned by the mean electrostatic potential, HSE06's valence-band top lies 0.29 eV below r²SCAN+rVV10's, and its conduction-band bottom 0.17 eV above r²SCAN+rVV10's, whose gap is 1.02 eV with the supercell's settings. Unless it is said below, a deep level stays put while those edges move, so its depth changes by that edge's shift.", "With r²SCAN+rVV10, VASP also relaxed the states that are stable or nearly so in a larger supercell, of 114 atoms whose images lie 13.8 Å apart, and corrected them likewise. That changed their energies by −0.09 eV at +2, −0.09 eV at +1, −0.08 eV at 0, −0.01 eV at −1 and −0.06 eV at −2. In that cell they and the perfect crystal were last relaxed with four k-points in place of one, which by itself changed their energies by up to 0.01 eV, except that a state with a trapped or a widely spread carrier kept one, and takes that change from a state without it. The results include those changes, while the structures and the relaxation that follows a capture are the first cell's. Any other charge takes the change of the nearest one that was repeated. Counting from the valence-band top, the first cell alone gave (+2/+1) at 0.77 eV; (+1/0) at 1.10 eV; (0/−2) at 1.22 eV. Not all of that is settled.", "At a charge of +2, it has 6 S at 2.39 to 2.43 Å. At a charge of +1, with one unpaired electron and 60% of the atoms' spin on four Mo and one Si, it has 6 S at 2.39 to 2.43 Å. At a charge of 0, it has 6 S at 2.37 to 2.43 Å. At a charge of −2, it has 1 S at 1.94 Å, and one S atom has moved 1.3 Å away from it.", "From its element at 0 K, whatever else that would form, it costs 0.26 eV less.", "At a charge of +1 the defect can capture a hole from the valence-band top, which frees 0.77 eV. The atoms then move, by 1.4 amu^½ Å in mass-weighted distance, and give 0.03 eV to phonons, so the emission peaks at 0.73 eV. They relax too little within the cell for the phonons' energy to be told from noise, but by a classical estimate the band is 0.10 eV wide at half its height at 300 K. As it came, that energy is 36 meV, for a Huang–Rhys factor of 0.9, which is only for information. The two states' parabolas cross 4.2 eV up, which is the classical barrier to capture without light. Any error in HSE06's gap passes into these energies. With so little relaxation the barrier can't be told from noise either. In our tests of an earlier version of this method in GaN, emission peaks were 0.15 to 0.9 eV too low, or 4 to 26% of its gap.", "Each layer's mean position in its plane was held, since in a supercell one defect can make whole layers slide, as it couldn't in a large crystal. The spin isn't settled, since in the first supercell, with two unpaired electrons the charge of 0 lies only about 0.02 eV higher than with none.", "These numbers aren't settled, and are only for information. With the Fermi level at the valence-band top, the formation energy came out at 3.83 eV at a charge of 0 and 5.43 eV at −1. Counted from the valence-band top, the runs put the level (+1/0) at 1.11 eV and the level (0/−2) at 1.23 eV.", "With the Fermi level at the valence-band top, the formation energy is 3.92 eV at a charge of +4 and 3.38 eV at +3. By these runs those charges are never stable, and in a larger cell the defect may not keep them.", "The energy at a charge of 0 and the levels beside it aren't settled, since they turn on whether one of its orbitals shifts with a band edge from r²SCAN to HSE06.", "The chemical potentials rest on energies at 0 K in r²SCAN+rVV10, by our DFT code, of the elements, the host and any competing phases, each relaxed within its symmetry and searched for lower magnetic states in small cells. Those phases were picked from lists of known and predicted crystals by earlier calculations and learned potentials' estimates, so one may have been missed. Unmeasured cells that seem to be only the host with a little of the guest weren't counted."], "on HSE06": ["Our DFT code then relaxed the perfect cell and ten of the defect's structures in HSE06, on the same lattice but without dispersion forces. The perfect cell's atoms moved by up to 0.02 Å, which gained 0.14 eV, and the defect's structures were given the same moves beforehand. The valence-band top and the gap of 1.35 eV are HSE06's by our DFT code for the crystal's own cell, whose atoms were relaxed likewise, but on a k-mesh and with its symmetry kept. That narrowed the gap by 0.13 eV.", "At each structure's end our DFT code searched for a lower electronic state, with the net spin free. The atoms were held in that search, so it can miss a state that is lower only once they have moved. For the states that count it found none more than 0.03 eV lower.", "Last, this hybrid relaxed the defect straight from each supplied structure. At −1 that gave the state that counts, whose gain on relaxing is from there.", "With r²SCAN+rVV10, VASP also relaxed the states that are stable or nearly so in a larger supercell, of 114 atoms whose images lie 13.8 Å apart, and corrected them likewise. That changed their energies by −0.09 eV at +2, −0.09 eV at +1, −0.08 eV at 0, −0.01 eV at −1 and −0.06 eV at −2. In that cell they and the perfect crystal were last relaxed with four k-points in place of one, which by itself changed their energies by up to 0.01 eV, except that a state with a trapped or a widely spread carrier kept one, and takes that change from a state without it. HSE06 wasn't run in that cell, and its energies at those charges are given the same changes. Any other charge takes the change of the nearest one that was repeated. But the hybrid's state takes −0.02 eV at −1 instead, which is r²SCAN+rVV10's change for another of its structures or spins.", "As the Fermi level rises through the gap, the defect's charge goes from +2 to +1, then −2. (+2/+1) lies 0.75 eV above the valence-band top and 0.60 eV below the conduction-band bottom. (+1/−2) lies 1.01 eV above the valence-band top and 0.34 eV below the conduction-band bottom. It takes more than one electron at once (negative U), and there the charge 0 lies 0.07 eV higher and −1 lies 0.33 eV higher.", "Counting from the valence-band top, the study from r²SCAN+rVV10's energies, in HSE06's gap of 1.48 eV on r²SCAN's structure, has (+2/+1) at 0.77 eV; (+1/0) at 1.11 eV; (0/−2) at 1.23 eV. Not all of that study's levels are settled.", "At a charge of +2, it has 6 S at 2.40 to 2.44 Å. At a charge of +1, with one unpaired electron and 58% of the atoms' spin on five Mo and one Si, it has 6 S at 2.40 to 2.44 Å. At a charge of −2, it has 1 S at 1.93 Å, and one S atom has moved 1.4 Å away from it.", "The defect's own relaxation in HSE06 gained 0.02 eV at +4, 0.01 eV at +3, 0.00 eV at +2, 0.00 eV at +1, 0.01 eV at 0, 0.02 eV at −1 and 0.01 eV at −2.", "The following capture's numbers are only for information, and aren't settled, since one of its two states isn't counted as stable. At a charge of −2 the defect can capture a hole from the valence-band top, which frees 0.68 eV. The atoms then move, by 2.5 amu^½ Å in mass-weighted distance, and give 0.12 eV to phonons, so the emission peaks at 0.56 eV. By the forces that set off that motion, the phonons' mean energy is 24 meV, and so the Huang–Rhys factor is 4.8. That makes the band 0.12 eV wide at half its height in the cold, and 0.19 eV at 300 K. The two states' parabolas cross 0.68 eV up, which is the classical barrier to capture without light. Any error in HSE06's gap passes into these energies. This capture is at the level (−1/−2), 0.68 eV above the valence-band top and 0.67 eV below the conduction-band bottom. That isn't among the levels above, since the state at a charge of −1 misses being stable by 0.33 eV where it comes nearest. In that state, with one unpaired electron and 65% of the atoms' spin on one S and two Mo, it has 1 S at 1.95 Å and 1 Mo at 2.35 Å, and one S atom has moved 1.4 Å away from it.", "Each layer's mean position in its plane was held, since in a supercell one defect can make whole layers slide, as it couldn't in a large crystal."], "on DD-RSH-CAM": ["Our DFT code then relaxed the perfect cell and ten of the defect's structures in DD-RSH-CAM, on the same lattice but without dispersion forces. The perfect cell's atoms moved by up to 0.02 Å, which gained 0.14 eV, and the defect's structures were given the same moves beforehand. The valence-band top and the gap of 1.38 eV are DD-RSH-CAM's by our DFT code for the crystal's own cell, whose atoms were relaxed likewise, but on a k-mesh and with its symmetry kept. That narrowed the gap by 0.11 eV. DD-RSH-CAM's share of exact exchange falls from 100% at short range to 8% at long range, which is the inverse of the crystal's electronic permittivity, and is half way between at 0.3 Å. Where a band edge is made of d levels whose shell isn't full, DD-RSH-CAM's gap can be far too wide: by 1 to 3 eV in the monoxides from MnO to NiO (Liu et al., 2020, J. Phys.: Condens. Matter 32, 015502). In our tests it is 0.7 eV too wide in TiO₂, whose shell is empty, and in LiCoO₂, whose cobalt has no moment, it is 6.5 eV where HSE06 gives 4.2.", "At each structure's end our DFT code searched for a lower electronic state, with the net spin free. The atoms were held in that search, so it can miss a state that is lower only once they have moved. For the states that count it found none more than 0.03 eV lower.", "Last, this hybrid relaxed the defect straight from each supplied structure. At −1 that gave no clearly lower state that is counted.", "With r²SCAN+rVV10, VASP also relaxed the states that are stable or nearly so in a larger supercell, of 114 atoms whose images lie 13.8 Å apart, and corrected them likewise. That changed their energies by −0.09 eV at +2, −0.09 eV at +1, −0.08 eV at 0, −0.01 eV at −1 and −0.06 eV at −2. In that cell they and the perfect crystal were last relaxed with four k-points in place of one, which by itself changed their energies by up to 0.01 eV, except that a state with a trapped or a widely spread carrier kept one, and takes that change from a state without it. DD-RSH-CAM wasn't run in that cell, and its energies at those charges are given the same changes. Any other charge takes the change of the nearest one that was repeated.", "As the Fermi level rises through the gap, the defect's charge goes from +2 to +1, then −2. (+2/+1) lies 0.74 eV above the valence-band top and 0.64 eV below the conduction-band bottom. (+1/−2) lies 1.02 eV above the valence-band top and 0.36 eV below the conduction-band bottom. It takes more than one electron at once (negative U), and there the charge 0 lies 0.06 eV higher and −1 lies 0.37 eV higher.", "Counting from the valence-band top, the study from r²SCAN+rVV10's energies, in HSE06's gap of 1.5 eV, has (+2/+1) at 0.77 eV; (+1/0) at 1.11 eV; (0/−2) at 1.23 eV. That puts (+2/+1) 0.71 eV, (+1/0) 0.36 eV and (0/−2) 0.25 eV below HSE06's conduction-band bottom. Not all of that study's levels are settled.", "At a charge of +2, it has 6 S at 2.40 to 2.44 Å. At a charge of +1, with one unpaired electron and 54% of the atoms' spin on four Mo and one Si, it has 6 S at 2.40 to 2.44 Å. At a charge of −2, it has 1 S at 1.94 Å, and one S atom has moved 1.4 Å away from it.", "The defect's own relaxation in DD-RSH-CAM gained 0.01 eV at +4, 0.01 eV at +3, 0.00 eV at +2, 0.00 eV at +1, 0.00 eV at 0, 0.03 eV at −1 and 0.01 eV at −2.", "The following capture's numbers are only for information, and aren't settled, since one of its two states isn't counted as stable. At a charge of −1 the defect can capture an electron from the conduction-band bottom, which frees 0.73 eV. The atoms then rearrange, by 18.5 amu^½ Å in mass-weighted distance, and give 0.83 eV to phonons, which is more than that, so it gives off no light. An atom moves by 1.5 Å or more, even to the nearest copy of the final structure. Any error in DD-RSH-CAM's gap passes into these energies. So this capture's relaxation probably includes a step from one well to another, which one pair of parabolas doesn't describe, and no phonon energy, Huang–Rhys factor, barrier or width is given. This capture is at the level (−1/−2), 0.65 eV above the valence-band top and 0.73 eV below the conduction-band bottom. That isn't among the levels above, since the state at a charge of −1 misses being stable by 0.37 eV where it comes nearest. In that state, with one unpaired electron and 66% of the atoms' spin on six Mo, it has 6 S at 2.37 to 2.43 Å.", "Each layer's mean position in its plane was held, since in a supercell one defect can make whole layers slide, as it couldn't in a large crystal."]}, "run_times": ["HSE06 single point, with a search for lower states, in our DFT code (54 atoms): 192 s on 8 vCPUs (AMD EPYC).", "HSE06 relaxation, with a search for lower states, in our DFT code (54 atoms): 106 s on 8 vCPUs (AMD EPYC).", "HSE06 band edges of the host in our DFT code (6 atoms): 6 s on 16 vCPUs (AMD EPYC).", "HSE06 relaxation of the host's own cell in our DFT code (6 atoms): 13 s on 8 vCPUs (AMD EPYC).", "HSE06 band edges of the host in our DFT code (6 atoms): 16 s on 8 vCPUs (Intel Xeon).", "HSE06 relaxation, with a search for lower states, in our DFT code, 9 runs (55 atoms): 13 to 41 s each on one H200.", "DD-RSH-CAM single point, with a search for lower states, in our DFT code (54 atoms): 242 s on 8 vCPUs (AMD EPYC).", "DD-RSH-CAM relaxation, with a search for lower states, in our DFT code, 2 runs (54 to 55 atoms): 112 to 297 s each on 8 vCPUs (AMD EPYC).", "DD-RSH-CAM band edges of the host in our DFT code (6 atoms): 6 s on 16 vCPUs (AMD EPYC).", "DD-RSH-CAM relaxation of the host's own cell in our DFT code (6 atoms): 11 s on 8 vCPUs (AMD EPYC).", "DD-RSH-CAM band edges of the host in our DFT code (6 atoms): 17 s on 8 vCPUs (Intel Xeon).", "DD-RSH-CAM relaxation, with a search for lower states, in our DFT code, 9 runs (55 atoms): 19 to 58 s each on one H200.", "HSE06 relaxation, with a search for lower states, in our DFT code (55 atoms): 32 s on one H100.", "HSE06 single point, with a search for lower states, in our DFT code (55 atoms): 19 s on one H100.", "DD-RSH-CAM relaxation, with a search for lower states, in our DFT code (55 atoms): 29 s on one H100.", "DD-RSH-CAM single point, with a search for lower states, in our DFT code (55 atoms): 11 s on one H200.", "HSE06 single point of a reference in our DFT code (2 atoms): 7 s on 8 vCPUs (AMD EPYC).", "r²SCAN+rVV10 single point, with a search for lower states, in our DFT code, 5 runs (54 to 55 atoms): 63 to 250 s each on 8 vCPUs (AMD EPYC, Intel Xeon).", "r²SCAN+rVV10 single point of a reference in our DFT code (2 atoms): 3 s on 8 vCPUs (AMD EPYC).", "G₀W₀ of the host in our DFT code (6 atoms): 5 s on 32 vCPUs (AMD EPYC).", "G₀W₀ of a doped supercell in our DFT code (55 atoms): 42 s on 16 vCPUs (AMD EPYC)."]}